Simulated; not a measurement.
{"formula": "BaSi7N10", "space_group": "Pc", "property": "point defect", "of": {"defect": "N on Si's site", "site": ["Si", "2a", 0.4202, 0.0269, 0.3442]}, "method": {"name": "DD-RSH-CAM supercell at one k-point, with the atoms held where r²SCAN left them after a search in PBEsol, and corrected for its size", "program": "VASP 6.6.1, with our DFT code for the band gap and the permittivities, and pydefect 0.10.1 for the correction", "known_error": "This sort of defect wasn't checked systematically, but donors' levels deeper than 0.1 eV were 0.4 eV from measured ones on average, and anion vacancies' 0.2 eV."}, "notes": ["Each charge's spin was chosen at a k-point that splits degenerate levels, and in PBEsol unless another came close there, so a higher one may be the true one. Only the nearest neighbours are listed, so longer bonds may be left out.", "The remaining notes are on the crystal's structure and ground state.", "The gap in r²SCAN is typically 20 to 30% too narrow, by our tests."], "caution": "Some of these results are doubtful; see the notes after them.", "values": {"host_band_gap_eV": 6.31, "stable_charges": [1, 0, -1, -2, -3], "further_charges_may_be_stable": true, "transition_levels": [{"charges": "+1/0", "above_valence_band_eV": 1.97, "below_conduction_band_eV": 4.34}, {"charges": "0/-1", "above_valence_band_eV": 2.08, "below_conduction_band_eV": 4.22}, {"charges": "-1/-2", "above_valence_band_eV": 3.86, "below_conduction_band_eV": 2.45}, {"charges": "-2/-3", "above_valence_band_eV": 4.17, "below_conduction_band_eV": 2.14}]}, "structure": {"cell": {"a": 6.873, "b": 6.718, "c": 9.626, "beta": 106.22}, "sites": [["Ba", "2a", 0.0003, 0.0947, 0.0009], ["Si", "2a", 0.1103, 0.3759, 0.3648], ["Si", "2a", 0.2932, 0.3655, 0.6798], ["Si", "2a", 0.4202, 0.0269, 0.3442], ["Si", "2a", 0.476, 0.3713, 0.9851], ["Si", "2a", 0.603, 0.0276, 0.6563], ["Si", "2a", 0.6635, 0.3814, 0.2888], ["Si", "2a", 0.8508, 0.3939, 0.5996], ["N", "2a", 0.0718, 0.3885, 0.5407], ["N", "2a", 0.2154, 0.159, 0.3417], ["N", "2a", 0.2559, 0.4156, 0.8487], ["N", "2a", 0.3913, 0.1324, 0.6963], ["N", "2a", 0.4616, 0.4629, 0.1487], ["N", "2a", 0.5137, 0.1171, 0.0003], ["N", "2a", 0.6379, 0.1307, 0.307], ["N", "2a", 0.6744, 0.4996, 0.9486], ["N", "2a", 0.8009, 0.1678, 0.6546], ["N", "2a", 0.881, 0.4223, 0.2352]], "relaxed_in": "r²SCAN", "starting_structure": "a calculated one from the Materials Project"}, "ground_state": {"method": "r²SCAN", "program": "our DFT code", "energy_above_hull_meV_per_atom": 0, "magnetic_order": "none"}, "notes_on_the_results": {"notes": ["Charges from +1 to −3 were calculated, in a supercell of 72 atoms whose images lie 9.6 Å apart. There, at one mean-value k-point, away from Γ, VASP relaxed 26 defect structures with PBEsol, and then, with r²SCAN, the best at each charge that the defect held. A relaxation stops, often at its first step in the second functional, once it is predicted to gain under 4 meV more in the first or 8 meV in the second, and that gain is counted. One that runs out of steps may have up to 50 meV left. The size correction (after Kumagai and Oba) uses a static permittivity of 10.6 to 13.8 by axis. Of three sites it is on the one that is lowest at a charge of +1, by 0.33 and 0.68 eV in PBEsol. Its other charges were started only there, and on another site its levels may differ. Of the seven sites that Si has, only three were calculated.", "VASP then ran DD-RSH-CAM on five of the defect's structures and on the perfect cell, with the atoms held. Those are the states that were stable in r²SCAN or might become so, and the hybrid hasn't tested any other charge. The valence-band top is the perfect cell's highest level, moved by r²SCAN's step from its k-point to the true top, and the gap of 6.3 eV is DD-RSH-CAM's by our DFT code. DD-RSH-CAM's share of exact exchange falls from 100% at short range to 24% at long range, which is the inverse of the crystal's electronic permittivity, and is half way between at 0.3 Å.", "As the Fermi level rises through the gap, the defect's charge seems to go from +1 to 0, then −1, then −2, then −3. (+1/0) lies 1.97 eV above the valence-band top and 4.34 eV below the conduction-band bottom. (0/−1) lies 2.08 eV above the valence-band top and 4.22 eV below the conduction-band bottom. (−1/−2) lies 3.86 eV above the valence-band top and 2.45 eV below the conduction-band bottom. (−2/−3) lies 4.17 eV above the valence-band top and 2.14 eV below the conduction-band bottom.", "Counting from the valence-band top, the study from r²SCAN's energies, in HSE06's gap of 5.3 eV, has (+1/−1) at 1.45 eV; (−1/−2) at 3.31 eV; (−2/−3) at 3.77 eV. That puts (+1/−1) 3.82 eV, (−1/−2) 1.97 eV and (−2/−3) 1.50 eV below HSE06's conduction-band bottom.", "At a charge of +1, it has 3 N at 1.28 to 1.45 Å, where Si had 4 N at 1.66 to 1.78 Å (of which 1 N is now 2.58 Å away), and lies 0.5 Å off the site. At a charge of 0, with one unpaired electron and 82% of the atoms' spin on two N, it has 3 N at 1.35 to 1.45 Å, where Si had 4 N at 1.66 to 1.78 Å (of which 1 N is now 2.62 Å away), and lies 0.4 Å off the site. At a charge of −1, it has 2 N at 1.30 to 1.38 Å, where Si had 4 N at 1.66 to 1.78 Å (of which 2 N are now 2.74 to 3.16 Å away), and lies 1.2 Å off the site. At a charge of −2, with one unpaired electron and 65% of the atoms' spin on one N, it has 2 N at 1.37 to 1.49 Å, where Si had 4 N at 1.66 to 1.78 Å (of which 2 N are now 3.06 to 3.53 Å away), and lies 1.5 Å off the site. At a charge of −3, with two unpaired electrons and 71% of the atoms' spin on one N, it has 1 N at 1.29 Å, where Si had 4 N at 1.66 to 1.78 Å (of which 3 N are now 2.67 to 3.43 Å away), and lies 1.3 Å off the site.", "At a charge of +1, DD-RSH-CAM leaves a force of 2.6 eV/Å, net of any in the perfect cell, on an atom, so that state might gain up to some tenths of an eV by relaxing.", "The study in r²SCAN has these doubts, which the hybrid hasn't tested. A separate search, for the crystal's doping limits, found this defect lower, with a formation energy at the valence-band top of 6.16 eV at a charge of +2, 20.12 eV at −4, 24.42 eV at −5 and 36.36 eV at −7, though perhaps on another site. So a stable charge or a level may be missing or wrong here.", "The charge 0 is stable by only 0.06 eV, which is within this method's error, so it may not be stable at all."]}, "run_times": {"this_property": ["Our DFT code, r²SCAN DFPT permittivity and Born charges with their ground state (36 atoms, 24 k-points, further k-points of its own for the field's response): 26 s on 16 vCPUs (AMD EPYC).", "Our DFT code, RPA@r²SCAN dielectric matrix at one q-point with its ground state (36 atoms, 2 k-points, 1,780 empty bands, 150 eV screening cutoff): 82 s on 16 vCPUs (AMD EPYC).", "Our DFT code, DD-RSH-CAM single point (36 atoms, 12 k-points): 1.9 min on 16 vCPUs (AMD EPYC).", "Our DFT code, DD-RSH-CAM's screened stand-in single point with band energies (36 atoms, 12 k-points, bands at 1 k-point): 2.1 min on 16 vCPUs (AMD EPYC).", "Our DFT code, r²SCAN single point (36 atoms, 24 k-points): 26 s on 4 vCPUs (AMD EPYC).", "Our DFT code, HSE06 single point with band energies (36 atoms, 12 k-points, bands at 1 k-point): 98 s on 16 vCPUs (AMD EPYC).", "Our DFT code, r²SCAN single point with band energies (36 atoms, 48 k-points, bands at 4 k-points): 15 s on 16 vCPUs (AMD EPYC).", "Our DFT code, r²SCAN DFPT Γ-point phonons, permittivity and Born charges with their ground state (36 atoms, 24 k-points, further k-points of its own for the field's response): 1.8 min on 16 vCPUs (AMD EPYC).", "pydefect, finite-size charge corrections, 32 runs: 2 to 3 s each on 4 vCPUs, summing to 88 s.", "Its runs, timed or not, include those on the perfect crystal, and the semilocal search for the defect's structures."]}}